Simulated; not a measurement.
{"formula": "CaY3S4", "space_group": "Pmmm", "property": "electric field gradients and quadrupole couplings", "method": {"name": "r²SCAN", "program": "dft", "known_error": "In our tests on 74 crystals, 83 quadrupole couplings of various elements lay typically 10% from the measured ones, and within 25% four times in five, though small ones can be far off."}, "notes": ["The gradients are for atoms at rest. Vzz is the tensor's principal value of largest size. A coupling is the size of eQVzz/h, for the isotope's tabulated quadrupole moment Q (Stone, IAEA, INDC(NDS)-0833, 2021). A site's number counts its element's sites in the structure's order."], "caution": "Some of these results are doubtful; see the notes after them.", "structure": {"cell": {"a": 3.925, "b": 5.544, "c": 7.889}, "sites": [["Ca", "1a", 0, 0, 0], ["Y", "1c", 0, 0, 0.5], ["Y", "2t", 0.5, 0.5, 0.2607], ["S", "1e", 0, 0.5, 0], ["S", "1g", 0, 0.5, 0.5], ["S", "2s", 0.5, 0, 0.2512]], "relaxed_in": "r²SCAN", "starting_structure": "a calculated one, made by putting other elements into a structure from the Materials Project or the Crystallography Open Database and relaxing it with the learned potential PET-OMat"}, "values": {"sites": {"Ca": {"Vzz_1e21_V_per_m2": -0.67, "asymmetry": 0.16, "isotope": "43Ca", "quadrupole_coupling_size_MHz": 0.664, "highest_NQR_line_MHz": 0.142}, "Y1": {"Vzz_1e21_V_per_m2": 0.66, "asymmetry": 0.24}, "Y2": {"Vzz_1e21_V_per_m2": 0.13, "asymmetry": 0.7}, "S1": {"Vzz_1e21_V_per_m2": -2.13, "asymmetry": 0.18, "Vzz_axis": "along b (towards a neighbouring Ca)", "isotope": "33S", "quadrupole_coupling_size_MHz": 3.57, "highest_NQR_line_MHz": 1.79}, "S2": {"Vzz_1e21_V_per_m2": 0.87, "asymmetry": 0.15, "Vzz_axis": "along b (towards a neighbouring Y)", "isotope": "33S", "quadrupole_coupling_size_MHz": 1.47, "highest_NQR_line_MHz": 0.736}, "S3": {"Vzz_1e21_V_per_m2": 0.41, "asymmetry": 0.16, "Vzz_axis": "along b (towards a neighbouring Y)", "isotope": "33S", "quadrupole_coupling_size_MHz": 0.684, "highest_NQR_line_MHz": 0.343}}}, "ground_state": {"method": "r²SCAN", "program": "dft", "energy_above_hull_meV_per_atom": 9, "magnetic_order": "none"}, "notes_on_the_results": {"notes": ["By Löwdin's projections, S1's p orbital along the axis of Vzz holds 1.65 electrons, and the two across it 1.60 each on average; S2's p orbital along the axis of Vzz holds 1.56 electrons, and the two across it 1.57 each on average; S3's p orbital along the axis of Vzz holds 1.59 electrons, and the two across it 1.61 each on average. These counts move charge from anions to cations, so they compare only between sites with like neighbours, and to about 0.03 electron. In our tests an imbalance of under 0.2 electron followed the gradient poorly.", "At Ca, Y1 and Y2, a coarser mesh of k-points may change the gradient by up to a quarter, or by 0.04 × 10²¹ V/m² where it is small."]}, "run_times": {"this_property": ["r²SCAN single point with electric field gradients, 2 runs (8 atoms): 10 s (1,120 k-points) and 17 s (2,310 k-points) on 16 vCPUs (AMD EPYC).", "r²SCAN single point (8 atoms, 500 k-points): 22 s on 4 vCPUs (AMD EPYC).", "Together these used 8.7 vCPU-minutes."]}}